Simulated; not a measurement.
{"formula": "MgMnSe2", "space_group": "P4/mmm", "property": "band gap", "method": {"name": "HSE06, without phonons or spin–orbit coupling", "program": "dft", "known_error": "In our tests on eight chalcogenides of divalent manganese, HSE06 missed the measured gap by 0.3 eV on average, and was about 1 eV too narrow in the one oxide."}, "notes": ["Whether the gap is direct is judged in the zone of the magnetic cell, which is twice as large as the crystal's primitive cell and folds its bands.", "The remaining notes are on the crystal's structure and ground state.", "r²SCAN can choose the wrong magnetic order, or give one to a crystal that really has none."], "caution": "The crystal's structure or ground state is in some doubt; see the notes after the results.", "values": {"band_gap_eV": 2.33, "gap_type": "indirect", "least_direct_gap_eV": 2.81}, "structure": {"cell": {"a": 3.852, "c": 5.447}, "sites": [["Mg", "1a", 0, 0, 0], ["Mn", "1d", 0.5, 0.5, 0.5], ["Se", "1b", 0, 0, 0.5], ["Se", "1c", 0.5, 0.5, 0]], "relaxed_in": "r²SCAN", "starting_structure": "a calculated one from the Alexandria database"}, "ground_state": {"method": "r²SCAN", "program": "dft", "energy_above_hull_meV_per_atom": 26, "band_gap_eV": 1.94, "magnetic_order": "antiferromagnetic"}, "notes_on_the_results": {"notes": ["The remaining notes are on the crystal's structure and ground state.", "Another structure of this formula, one built by analogy with a form of MgZnSe₂, in space group Pna2_1, lies 20 meV per atom below the crystal."]}, "run_times": {"this_property": ["HSE06 single point with band energies (8 atoms, 54 k-points, bands at 7 k-points, spin-polarised): 26 s on 16 vCPUs (Intel Xeon).", "PBEsol+U single point (8 atoms, 16 k-points, spin-polarised): 5 s on 4 vCPUs (Intel Xeon).", "HSE06 single point (8 atoms, 54 k-points, spin-polarised): 14 s on 16 vCPUs (Intel Xeon).", "Together these used 11 vCPU-minutes."]}}